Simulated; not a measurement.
{"step": "BH2OC(CH3)(CHC(CH3)(O))* → BHOC(CH3)(CHC(CH3)(O))* + H*", "face": "Ir(100)", "about": "Part of a network of reactions for the thermal atomic layer deposition of Ir on itself. The slab was cut from the crystal at rev-vdW-DF2's lattice (a = 3.859 Å), and is 7.7 Å thick, with its lowest 60% of atoms held. In rev-vdW-DF2 its surface energy is 22% above that of the lowest face that was tried, (111). In rev-vdW-DF2's tests of this slab with Cl, CO and an adatom, a finer k-mesh than the energies' moved an energy of adsorption by up to 0.009 eV (0.5%), a wider cell (where the site was the same) by 0.02 eV (0.9%), and more held layers by 0.06 eV (3.3%), where the percentages are of those energies' mean size. This face is as it was cut. A real clean Ir(100) takes on a denser, nearly hexagonal top layer, which many adsorbates undo, and which wasn't calculated.", "method": "Plane-wave PAW DFT in our DFT code. rev-vdW-DF2 made the structures and vibrations, from starts that learned potentials proposed, and r²SCAN+rVV10, optB88-vdW and RPBE are single points on those structures. optB88-vdW is close kin to rev-vdW-DF2, so their agreement shows little, and RPBE has no dispersion, so it binds large fragments too weakly. A star marks what is adsorbed. Each fragment is alone in its cell on a clean face, where a film that grows is crowded and rough. Energies are electronic, with no zero-point energy unless they say so. The slab is Ir80, with its lowest 48 atoms held, in a cell of 1.19 nm² by 25 Å, with a dipole correction. Its k-mesh is 2×2 shifted for structures and 3×3 shifted for energies, which are extrapolated from a Gaussian smearing of 0.2 eV. Each energy had a search for lower electronic states. rev-vdW-DF2's also tested for a magnet, and the other methods have spin only where it found one. Wavenumbers are with the slab held still, so by the reduced mass the stretch of a bond to one of its atoms is too low, by up to about half where that atom is much the lighter. Reactants and products are each at their lowest found, and apart, from runs that aren't among those timed here. Free molecules and solids were relaxed in rev-vdW-DF2 too, in cells and meshes of their own, and each method has one cutoff for them and the slab. Atoms count as bonded within 1.22 times the sum of their covalent radii plus 0.1 Å, and hollows of different stacking aren't told apart.", "search": "The learned potential PET-MAD began 18 scans and 40 guesses with the bonds half made, and refined the lowest, which it also tried at 24 other places. Another learned potential climbed from 32 copies of the lowest tops. A second search began from a low pose of BH2OC(CH3)(CHC(CH3)(O))* that DFT had relaxed, and DFT also tried pulling that apart. DFT tried 3 of the lowest paths, and a lower one may exist. Moves between sites and conformers are taken to be faster than the step. One calculator jumped between all these structures, which is the likely cause of any warning on its trajectory's energy.", "known_errors": ["Against 15 barriers of small molecules on Ru, Rh, Ir and NiAl, derived from measurements (three are those of functionals that match molecular beams, one of them RPBE), the mean absolute error was 0.41 eV (46% of the mean size) in rev-vdW-DF2, 0.50 (55%) in r²SCAN+rVV10, 0.35 (39%) in optB88-vdW and 0.16 (18%) in RPBE. On average rev-vdW-DF2 put the 7 from the gas 0.56 eV (77%) too low, the 5 splittings on the surface 0.29 eV (31%) too low and the 3 recombinations 0.28 eV (22%) too high. In rev-vdW-DF2, 29 differences between them of over 0.2 eV (0.87 on average) were 58% off, and 86% had the right sign. So rev-vdW-DF2 missed our pass mark (0.2 eV and 25%, with differences under 50% off and 85% right in sign). RPBE met it. Trends between faces are barely tested. No measured case had a halogen, a precursor or a large ligand, or was on Mo or a silicide.", "A random 162 steps were searched again on PET-MAD alone, about three times as hard and from another seed. In rev-vdW-DF2 its top was over 0.1 eV lower (about 14% of a typical barrier) in 24, and that much higher in 11. Only 10 of the lower ones were converged saddles that lead to the products, and those were at most 0.5 eV lower.", "As a test of the program alone, VASP made r²SCAN+rVV10 single points on the same structures for 1099 steps of smaller fragments without spin. Its barriers differed from our DFT code's by a mean 0.004 eV (0.6% of their mean size), and by at most 0.03."], "outcome": "In DFT a rough band between a minimum of the reactants and one of the products showed no saddle above both, so the top is the highest minimum on it.", "top_above_the_reactants_eV": {"rev-vdW-DF2": 0.0, "r²SCAN+rVV10": 0.0, "optB88-vdW": 0.0, "RPBE": 0.0, "range": "0.00 eV, of values near zero (0.00 eV without RPBE)"}, "top_above_the_free_molecule_eV": {"rev-vdW-DF2": -2.33, "r²SCAN+rVV10": -2.93, "optB88-vdW": -2.17, "RPBE": -0.35, "range": "2.58 eV, 133% of their mean size (0.76 eV without RPBE)", "signs": "agree"}, "reaction_energy_eV": {"rev-vdW-DF2": -0.57, "r²SCAN+rVV10": -0.61, "optB88-vdW": -0.6, "RPBE": -0.52, "range": "0.09 eV, 16% of their mean size (0.04 eV without RPBE)", "signs": "agree"}, "rates": {"about": "By transition-state theory, at kT/h over the highest in free energy of the top and the two sides, with no tunnelling, diffusion or count of equivalent paths. Where two fragments meet, a constant is per site, and is to be multiplied by both coverages. The adsorbate's atoms vibrate harmonically on a rigid slab, with imaginary modes and those under 50 cm⁻¹ raised to that, which understates the entropy of what is loosely bound.", "°C": [200, 300, 400], "forward": "In every method its free energy only falls, so it's at the theory's ceiling of kT/h, about 1e13 per s.", "backward": {"rev-vdW-DF2_zero_point_change_to_the_top_eV": 0.0, "rev-vdW-DF2_prefactor_over_the_top_at_300_°C_per_s": "1.2e+13", "log10_rate_constant_per_s": {"rev-vdW-DF2": [6.9, 8.0, 8.9], "r²SCAN+rVV10": [6.4, 7.6, 8.5], "optB88-vdW": [6.5, 7.7, 8.6], "RPBE": [7.3, 8.4, 9.2], "range": [0.9, 0.8, 0.7], "range_without_RPBE": [0.5, 0.4, 0.4]}}, "from_the_gas": {"about": "Of an ideal gas that is trapped at every collision, and then either leaves or takes this step, on 15 sites a nm².", "collisions_per_site_and_s_at_10_Pa": [7600.0, 6900.0, 6400.0], "log10_chance_per_collision": {"rev-vdW-DF2": [0.0, 0.0, 0.0], "r²SCAN+rVV10": [0.0, 0.0, 0.0], "optB88-vdW": [0.0, 0.0, 0.0], "RPBE": [-1.8, -2.5, -2.9], "range": [1.8, 2.5, 2.9], "range_without_RPBE": [0.0, 0.0, 0.0]}}}, "in_rev-vdW-DF2": {"apart": {"BH2OC(CH3)(CHC(CH3)(O))*": "B to 2 Ir; H to 1 Ir; O to 1 Ir (×2); C to 1 Ir (×2); C to 2 Ir", "BHOC(CH3)(CHC(CH3)(O))*": "B to 1 Ir; C to 1 Ir (×3); O to 2 Ir", "H*": "H to 2 Ir"}, "along_the_path": {"before": {"eV_against_the_top_on_the_structures_mesh": 0.0, "parting_B1–H2_Å": 1.54, "bonded": "B to 2 Ir; H to 1 Ir; O to 1 Ir (×2); C to 1 Ir (×2); C to 2 Ir"}, "top": {"eV_against_the_top_on_the_structures_mesh": 0.0, "parting_B1–H2_Å": 1.54, "bonded": "B to 2 Ir; H to 1 Ir; O to 1 Ir (×2); C to 1 Ir (×2); C to 2 Ir"}, "after": {"eV_against_the_top_on_the_structures_mesh": -0.54, "parting_B1–H2_Å": 3.94, "bonded": "B to 1 Ir; H to 2 Ir; C to 1 Ir (×3); O to 1 Ir"}}, "at_the_top": {"bonds_to_the_slab_Å": {"B1–Ir(s)": [2.22, 2.22], "H2–Ir(s)": [1.67], "O4–Ir(s)": [2.25], "C5–Ir(s)": [2.1], "C10–Ir(s)": [2.34, 2.48], "C12–Ir(s)": [2.18], "O17–Ir(s)": [2.01]}, "own_bonds_Å": {"B1–H3": 1.2, "B1–O4": 1.46, "O4–C5": 1.43, "C5–C6": 1.51, "C5–C10": 1.47, "C10–C12": 1.48, "C12–C13": 1.52, "C12–O17": 1.36}, "bader_charge_e": -0.42, "bader_charges_e": {"B1": 1.4, "O4": -1.19, "C5": 0.37, "C6": 0.04, "C10": -0.12, "C12": 0.53, "C13": 0.03, "O17": -0.95}, "work_function_eV": {"clean": 5.81, "with_it": 4.93}, "d_band_centre_of_the_bonded_atoms_when_clean_eV": -2.02, "largest_move_of_a_slab_atom_Å": 0.15, "wavenumbers_cm-1": "89 105 133 171 194 203 234 239 258 277 313 323 352 384 416 440 497 517 560 587 645 677 808 820 881 911 920 977 994 1006 1018 1053 1125 1166 1213 1339 1348 1353 1409 1412 1417 1419 1881 2534 2915 2917 2976 2985 3030 3031 3066", "structure_Å": "B1 0.00 0.00 1.82; H2 0.58 -1.42 1.78; H3 -0.91 -0.08 2.60; O4 0.91 1.09 2.16; C5 2.33 1.19 2.08; C6 3.00 0.23 3.03; H7 2.76 -0.81 2.76; H8 4.09 0.34 2.99; H9 2.65 0.42 4.06; C10 2.86 2.56 2.04; H11 3.87 2.63 2.44; C12 2.15 3.86 2.08; C13 2.69 4.88 3.06; H14 2.33 5.89 2.79; H15 2.31 4.64 4.07; H16 3.79 4.89 3.08; O17 0.80 3.89 1.99; Ir(s) 0.26 -1.43 0.15; Ir(s) 0.16 1.34 0.06; Ir(s) 3.01 1.27 0.09; Ir(s) 3.00 4.08 0.08; Ir(s) 0.23 4.06 0.07"}}, "notes": ["Another path has a saddle in rev-vdW-DF2, at +0.89 eV from this top.", "No barrier was sought between the gas and its adsorbed state."], "doubts": ["Some of these results are doubtful; see the notes after them."], "notes_on_the_results": {"doubts": ["BH2OC(CH3)(CHC(CH3)(O))* is 1.14 eV higher in rev-vdW-DF2 in the lowest pose found with no bond past the usual limit."]}, "run_times": ["a search for a fragment's poses with the learned potential PET-MAD (97 atoms): 1,140 s on 16 vCPUs (AMD EPYC).", "a search for a step's saddles with the learned potential PET-MAD, 2 runs (97 atoms): 1,956 to 3,518 s each on 16 vCPUs (AMD EPYC, Intel Xeon).", "rev-vdW-DF2 search for a saddle and its ends in our DFT code, with the learned potential PET-MAD choosing the steps, 6 runs (97 atoms): 324 to 4,039 s each on 16 vCPUs (AMD EPYC, Intel Xeon).", "rev-vdW-DF2 relaxation of a slab in our DFT code (80 atoms): 58 s on 16 vCPUs (Intel Xeon).", "rev-vdW-DF2 single point on a slab in our DFT code, with a search for lower electronic states, 3 runs (80 to 97 atoms): 29 to 641 s each on 16 vCPUs (AMD EPYC).", "r²SCAN+rVV10 single point on a slab in our DFT code, with a search for lower electronic states, 2 runs (80 to 97 atoms): 193 to 474 s each on 16 vCPUs (AMD EPYC, Intel Xeon).", "optB88-vdW single point on a slab in our DFT code, with a search for lower electronic states, 2 runs (80 to 97 atoms): 49 to 72 s each on 16 vCPUs (AMD EPYC).", "RPBE single point on a slab in our DFT code, with a search for lower electronic states, 2 runs (80 to 97 atoms): 56 to 110 s each on 16 vCPUs (AMD EPYC, Intel Xeon).", "searches for saddles and their ends with a learned potential, and not DFT (97 atoms): 28 s on one shared H100.", "rev-vdW-DF2 force constants of an adsorbate by finite differences in our DFT code, 3 runs (97 atoms): 739 to 1,060 s each on 16 vCPUs (AMD EPYC)."]}